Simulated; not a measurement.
{"step": "a step that breaks As5–H243, As6–H245, Ga13–As18 and Al153–F244 and forms As5–As18, As6–H243, Ga13–H245, Al179–F244, O198–Al224 and Al211–F244, which the search gave in place of As–H + HF → As–F + H₂", "site": "a dangling bond on As, backed by two Ga and one As", "place": "1.6 Å into the GaAs from interface 2, the lower As-terminated (001) face of GaAs under Al₂O₃", "stack": "Al₂O₃ on As-terminated GaAs(001)", "model": "The clean cell has 242 atoms and is 11.3 × 11.3 Å in the plane. It repeats 19 Å of GaAs and 12 Å of amorphous Al₂O₃, with no vacuum. The cell is a periodic stack of 19 Å of GaAs(001), at its own r²SCAN lattice in the plane, and 12 Å of amorphous Al₂O₃, of about 3.1 g/cm³. The channel's two faces have 12 As–Al and 4 As–H bonds, and 4 As–As between their own atoms. The film has just enough oxygen to close every shell. The learned potentials NEP89 and PET-MAD melted the film and cooled it over about 110 ps, with restraints that kept the faces' chosen bonds, the layers and a small dipole, and kept it from crystallising. It was chosen from several such quenches for a clean gap and a weak field in the channel, in r²SCAN. r²SCAN made and undid 24 defects in it, to let it settle, and relaxed its atoms and its period. A real interface has many local structures, and this is only one model. Its faces' As was allowed to bond to the film's metal but not to O, which sets a large dipole. Eight As atoms there are threefold. In HSE06 the film's bands, and probably its defects' levels with them, lie 1.0 eV lower against the channel than on a cation-terminated (001) face, and the barrier for electrons is 0.4 eV in place of 1.4. Measured barriers are nearer the latter.", "method": "Plane-wave PAW DFT in our DFT code, with waves that fade out about a cutoff of 510 eV and end at 561, the one k-point (¼, ¼, ¼) and 0.01 eV of Gaussian smearing. A model of springs sketched routes for this step, with its possible partners and the sides from which they meet. PET-MAD and another learned potential followed those, and proposed 6 routes. The meta-GGA r²SCAN took a single point at each one's top, and relaxed the ends of each, with all atoms free in a fixed lattice. It ran a climbing-image nudged elastic band of five inner images on 1 of them. The screened hybrid HSE06 then relaxed that route's ends and band again. The values in the double range-separated hybrid HISS are single points on HSE06's structures. The values in r²SCAN+rVV10 and the GGA RPBE are single points on r²SCAN's structures. The periodic images of each stage's fitted dipole are removed by this study's own model of layered dielectrics. Every functional's start, top and end were solved with a search for lower electronic states. This is one step at one site of one model, and another mechanism can be lower. The energies have no vibrations, tunnelling or temperature.", "known_errors": "Against 10 measured activation energies of H₂'s reaction with dangling bonds and of the H's loss, with zero-point terms, HSE06 was 0.35 eV off on average (16% of their size). That missed our marks, but beat predicting no change between like cases. The others' mean misses were: HISS 0.36 eV (17%), r²SCAN 0.39 eV (18%). At the Si and Ge of a channel, its barriers counted from H₂ in the gas were on average 0.33 eV too low (21%), and its energies to free an H atom 0.48 eV too high (18%). Some of the measured barriers count from H₂ dissolved in the oxide, which could move that first error by 0.1 eV (6%) either way. Those are all in Si, SiGe, SiC or SiO₂, and no other material's, passivant's or step's energy was checked. In 162 cases drawn at random, a wider search from another seed found a top over 0.1 eV lower in r²SCAN for 11, by up to 1.05 eV (65% of its barrier). In 124 cases, VASP's r²SCAN barrier on the same structures differed by 0.01 eV on average (0.9%). A site alone was relaxed once from the clean stack's structure, with no search for lower forms. ", "notes": ["The path was begun for the named step, so a more direct one between these ends can be much lower.", "In HSE06 and r²SCAN the step between the relaxed ends differs from its name, as As6–H245 also breaks, F244–H245 is parted at both ends, As5–As18 also forms, As6–H243 also forms, As5–F244 is parted at both ends and H243–H245 is parted at both ends.", "In HSE06 and r²SCAN the program warned that an end may lie above its minimum, which would make the barrier from it too low.", "In r²SCAN the path passes a well of at least 0.35 eV, so it is more than one step, and only one of its tops was climbed.", "In r²SCAN the path dips at least 0.10 eV under its start on that side of the top, so the barrier from that dip is higher.", "In HSE06, HISS, r²SCAN, r²SCAN+rVV10 and RPBE the top has spin or a change of bonds elsewhere in the stack. Its energy then depends on this thin cell, so no barrier or reaction energy uses it."], "conventions": "The reaction energy is the end's less the start's. Each is this route's own local minimum, with the reactants or the products side by side, and their lowest form can lie well under it. Atoms keep their numbers in the clean stack, but for added ones and the site's own H, which follow those, and z runs across the layers. Each near atom is given in one periodic image, so a bond may cross the cell's edge. An IAO charge is an atom's charge in our DFT code's intrinsic atomic orbitals.", "bonds_in_HSE06": {"broken": ["As5–H243", "As6–H245", "Ga13–As18", "Al153–F244"], "formed": ["As5–As18", "As6–H243", "Ga13–H245", "Al179–F244", "O198–Al224", "Al211–F244"]}, "reaction_energy_eV": {"HSE06": 0.53, "HISS": 0.58, "r²SCAN": 0.5, "r²SCAN+rVV10": 0.49, "RPBE": 0.51}, "eV over the neutral passivated site alone and HF in the gas": {"start": {"HSE06": -1.53, "HISS": -1.73, "r²SCAN": -1.8, "r²SCAN+rVV10": -1.93, "RPBE": -1.01}, "end": {"HSE06": -1.0, "HISS": -1.16, "r²SCAN": -1.3, "r²SCAN+rVV10": -1.44, "RPBE": -0.49}}, "agreement_of_the_functionals": {"all_give_the_reaction_energy_one_sign": true}, "paths": {"HSE06": {"distance_along_it_angstrom": [0.0, 2.86, 5.31, 7.86, 10.45, 13.39, 16.54], "uncorrected_energy_eV": [0.0, 0.37, 0.61, 0.74, 2.03, 0.54, 0.53], "lengths_angstrom": {"As5–As18": [3.42, 3.42, 3.4, 3.33, 2.96, 2.48, 2.48], "As5–H243": [1.51, 1.51, 2.08, 3.45, 3.75], "As5–F244": [3.47, 3.39, 3.24, 2.63, 2.39, 2.74, 2.74], "As6–H243": [4.36, 4.23, 4.41, 4.48, 2.94, 3.04, 1.52], "As6–H245": [1.51, 1.51, 1.51, 1.52, 2.12, 1.52, 3.02], "Ga13–As18": [2.52, 2.48, 2.47, 2.45, 2.57, 3.75, 3.74], "Ga13–H245": [3.97, 3.71, 3.94, 4.22, 3.53, 3.25, 1.59], "Al153–F244": [1.73, 1.74, 2.7, 4.16, 4.35, 4.2, 4.2], "Al179–F244": [3.97, 2.66, 1.73, 1.9, 2.03, 1.99, 1.99], "O198–Al224": [2.48, 2.23, 2.51, 2.32, 2.12, 2.1, 2.11], "Al211–F244": [5.36, 4.18, 3.44, 1.83, 1.87, 1.88, 1.88], "H243–H245": [2.87, 2.81, 2.9, 2.99, 0.82, 2.22, 2.22], "F244–H245": [2.32, 2.32, 2.34, 2.92, 2.8, 2.97, 3.49]}}, "r²SCAN": {"distance_along_it_angstrom": [0.0, 3.34, 6.59, 8.09, 10.99, 13.51, 15.83], "uncorrected_energy_eV": [0.0, -0.1, 1.03, 0.69, 1.84, 1.59, 0.5], "lengths_angstrom": {"As5–As18": [3.43, 3.42, 3.37, 3.34, 2.9, 2.51, 2.49], "As5–H243": [1.51, 1.51, 1.48, 2.17, 3.17, 3.75], "As5–F244": [3.45, 3.65, 2.93, 2.61, 2.43, 2.74, 2.73], "As6–H243": [4.35, 4.15, 4.54, 4.39, 3.01, 3.12, 1.52], "As6–H245": [1.51, 1.52, 1.51, 1.52, 2.21, 2.32, 3.04], "Ga13–As18": [2.52, 2.48, 2.47, 2.45, 2.59, 3.31, 3.75], "Ga13–H245": [3.99, 3.69, 4.01, 4.16, 3.52, 2.66, 1.58], "Al153–F244": [1.73, 1.84, 3.34, 4.16, 4.32, 4.24, 4.2], "Al179–F244": [3.97, 1.96, 1.73, 1.91, 2.0, 1.98, 1.99], "O198–Al224": [2.46, 2.1, 2.52, 2.22, 2.11, 2.08, 2.09], "Al211–F244": [5.37, 3.91, 2.74, 1.83, 1.87, 1.88, 1.88], "H243–H245": [2.86, 2.7, 3.03, 2.91, 0.8, 0.81, 2.24], "F244–H245": [2.32, 2.65, 2.25, 2.83, 2.81, 3.14, 3.48]}}}, "hydrogen's_vibrations_in_r²SCAN": {"moving_atoms_with_all_others_held": ["H243", "H245"], "harmonic_modes_per_cm": {"start": [471, 570, 614, 656, 2168, 2173], "top": [228, 459, 720, 792, 820, 3213], "end": [566, 591, 623, 740, 1763, 2150]}, "note": "The top's unstable mode needs atoms that are held here, so it isn't among these, and the top's zero-point term keeps a mode too many.", "zero_point_energy_to_add_eV": {"barrier": {"H": -0.026, "D": -0.018}, "reverse_barrier": {"H": -0.012, "D": -0.009}, "reaction_energy": {"H": -0.013, "D": -0.01}}}, "electrons_in_HSE06": {"gap of GaAs, eV": 1.25, "start": {"iao_charges": {"H243": -0.03, "F244": -0.61, "H245": 0.01, "As5": 0.18}}, "top": {"iao_charges": {"H243": -0.07, "F244": -0.53, "H245": 0.02, "As5": 0.27}}, "end": {"iao_charges": {"H243": 0.01, "F244": -0.54, "H245": -0.16, "As5": 0.15}}}, "ends_in_HSE06": {"start": [{"atom": "H243", "bonds_angstrom": {"As5": 1.511}}, {"atom": "F244", "bonds_angstrom": {"Al153": 1.725}}, {"atom": "H245", "bonds_angstrom": {"As6": 1.512}}, {"atom": "As5", "bonds_angstrom": {"H243": 1.511, "As4": 2.446, "Ga14": 2.534, "Ga13": 2.543}, "bond_angles_degrees": [99.8, 106.9, 107.7, 107.9, 109.0, 123.0]}], "end": [{"atom": "H243", "bonds_angstrom": {"As6": 1.516}}, {"atom": "F244", "bonds_angstrom": {"Al211": 1.879, "Al179": 1.992}, "bond_angles_degrees": [85.6]}, {"atom": "H245", "bonds_angstrom": {"Ga13": 1.59}}, {"atom": "As5", "bonds_angstrom": {"As4": 2.465, "As18": 2.478, "Ga13": 2.512, "Ga14": 2.705}, "bond_angles_degrees": [84.1, 97.2, 101.0, 117.7, 121.3, 129.8]}]}, "near_atoms_in_HSE06_angstrom": {"start": {"H245": [0.61, 0.14, -0.15], "H243": [-1.5, -1.72, -0.78], "As6": [1.6, 1.28, -0.07], "F244": [-1.33, 1.24, -0.78], "As5": [-1.86, -1.86, 0.68], "Ga9": [2.95, 0.05, 1.52], "Ga16": [0.1, 2.9, 1.25], "O202": [0.33, 1.8, -2.75], "O130": [-2.07, -0.28, -2.73], "Ga14": [0.17, -2.82, 1.85], "As21": [-1.34, 1.51, 2.78], "Ga13": [-3.03, 0.27, 1.46], "Al153": [-1.42, 1.37, -2.5], "O240": [0.5, -2.1, -2.51], "Al180": [2.25, 1.41, -2.71], "Al179": [-1.37, -2.03, -3.02], "Al211": [0.51, -3.72, -1.67], "O143": [-2.7, 2.8, -2.26], "O235": [-3.18, -2.43, -2.65], "Al209": [-3.84, -0.77, -2.9], "O198": [-1.16, -3.94, -2.39], "As4": [-3.54, -3.63, 0.53], "As18": [-4.24, -1.25, 3.06], "Al224": [-3.58, -3.92, -1.86]}, "top, those over 0.1 Å from the start": {"H245": [0.0, 0.0, 0.0], "H243": [-0.63, -0.51, 0.12], "As6": [1.59, 1.4, -0.12], "F244": [-0.99, -2.44, -0.94], "As5": [-2.05, -1.7, 1.07], "Ga9": [2.89, 0.1, 1.42], "Ga16": [0.22, 2.99, 1.23], "O202": [0.21, 1.82, -2.73], "O130": [-2.08, -0.18, -2.56], "Ga14": [0.15, -2.76, 1.97], "Ga13": [-3.14, 0.47, 1.52], "Al153": [1.43, -2.86], "O240": [0.52, -2.23, -2.69], "Al179": [-1.37, -1.96, -2.88], "Al211": [0.24, -3.67, -1.61], "O143": [-2.63, 2.71, -2.16], "O198": [-1.38, -4.11, -2.52], "Al224": [-3.42, -3.97, -1.94]}, "end, those over 0.1 Å from the start": {"H245": [-1.44, 1.17, -0.44], "H243": [0.53, 0.17, -0.22], "F244": [-2.25, -0.94], "As5": [-2.38, -1.64, 1.33], "Ga9": [2.93, -0.03, 1.47], "O202": [0.22, 1.87, -2.69], "O130": [-2.13, -0.13, -2.6], "Ga14": [0.0, -2.74, 2.0], "Ga13": [-2.55, 0.76, 0.62], "Al153": [-1.5, -2.78], "O240": [0.53, -2.12, -2.71], "Al179": [-1.38, -1.87, -2.85], "Al211": [0.25, -3.52, -1.61], "O235": [-3.19, -2.3, -2.58], "O198": [-1.36, -4.04, -2.45], "As18": [-4.15, -1.59, 3.06], "Al224": [-3.39, -3.91, -1.93]}}, "other_routes_in_r²SCAN": ["Its end relaxed to quite another structure.", "Its start relaxed to quite another structure.", "Its start relaxed to quite another structure."], "run_times": ["r²SCAN relaxation in our DFT code (242 atoms): 146 s on 16 vCPUs (AMD EPYC).", "r²SCAN single point with a search for lower states in our DFT code, 6 runs (242 to 244 atoms): 100 to 526 s each on 32 vCPUs (AMD EPYC, AMD EPYC 9755).", "sketches of the reaction's routes from a model of springs: 3 s on 2 vCPUs (Intel Xeon).", "searches for saddles and their ends with a learned potential, and not DFT (244 atoms): 92 s on one shared H100.", "r²SCAN single point in our DFT code, 6 runs (244 atoms): 53 to 140 s each on 16 vCPUs (AMD EPYC, Intel Xeon).", "r²SCAN relaxation of a reaction's end in our DFT code, 15 runs (242 to 244 atoms): 160 to 1,374 s each on 16 vCPUs (AMD EPYC, Intel Xeon).", "search of the reaction's routes with the learned potential PET-MAD (244 atoms): 823 s on 16 vCPUs (AMD EPYC).", "r²SCAN elastic band in our DFT code, 2 runs (244 atoms): 1,805 to 4,310 s each on 32 vCPUs (AMD EPYC, Intel Xeon).", "HSE06 relaxation in our DFT code (242 atoms): 32 s on one H200.", "HSE06 single point with a search for lower states in our DFT code (242 atoms): 48 s on one H200.", "HSE06 relaxation of a reaction's end in our DFT code, 2 runs (244 atoms): 213 to 282 s each on 32 vCPUs (AMD EPYC).", "HSE06 elastic band in our DFT code (244 atoms): 212 s on one H100.", "HSE06 single point with a search for lower states in our DFT code, 5 runs (242 to 244 atoms): 48 to 79 s each on one H100.", "HSE06 relaxation of a reaction's end in our DFT code (242 atoms): 25 s on one H100.", "HISS single point with a search for lower states in our DFT code, 5 runs (242 to 244 atoms): 63 to 107 s each on one H100.", "HISS single point with a search for lower states in our DFT code (242 atoms): 74 s on one H200.", "RPBE single point with a search for lower states in our DFT code, 6 runs (242 to 244 atoms): 89 to 180 s each on 32 vCPUs (AMD EPYC, AMD EPYC 9755).", "r²SCAN+rVV10 single point with a search for lower states in our DFT code, 6 runs (242 to 244 atoms): 119 to 599 s each on 32 vCPUs (AMD EPYC, Intel Xeon).", "r²SCAN displacements of hydrogen in our DFT code, 3 runs (244 atoms): 497 to 923 s each on 16 vCPUs (AMD EPYC, AMD EPYC 9755)."]}